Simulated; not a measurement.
{"formula": "VNi15Sb4", "space_group": "P4/mmm", "property": "magnetic ground state among collinear orders", "method": {"name": "r²SCAN", "program": "dft", "known_error": "On metals of V to Ni other than oxides and halides in our tests, it told rightly whether a magnet has a net moment or is an antiferromagnet in 82 of 96, made strong magnets' net moments 14% too large on average, and gave moments to 13 of 22 that have no magnetic order. Its competing phases and elements may have used any of our builds. Put on one zero, their energies agreed within 0.13 meV per atom in nine of ten, but about one magnetic run in fifty ended in another state."}, "notes": ["The moments are spins alone, and a site's is that within a sphere whose radius is about 0.4 of its atom's shortest bond.", "A label such as Ni2 counts that element's sites, in the structure's order.", "The values with spin–orbit coupling rest on a further run, with no atom moved and the spins started along c. All the others leave it out.", "The polarisation is averaged over about 0.1 eV.", "Moments that are too large can reverse the polarisation's sign, as they do in iron.", "In our tests r²SCAN made most magnetic metals' net moments too large, a few by over half. A weak moment can be several times too large, and even a large one may not be real."], "caution": "Some of these results are doubtful; see the notes after them.", "values": {"magnetic_order": "ferromagnetic", "kind_of_order_is_decided_in_this_method": false, "net_moment_μB_per_formula_unit": 1.64, "magnetisation_T": 0.078, "site_moments_μB": {"V": 0.19, "Ni2": 0.09, "Ni3": 0.14, "Ni4": 0.1, "Ni6": 0.18}, "spin_polarisation_at_fermi_level_percent": 5, "with_spin_orbit": {"sizes_of_spin_moments_μB": {"V": 0.14}, "net_spin_moment_μB_per_formula_unit": 1.1}, "without_it_on_the_same_k_points": {"sizes_of_spin_moments_μB": {"V": 0.15}, "net_spin_moment_μB_per_formula_unit": 1.24}, "list_of_orders": [{"order": "parallel spins", "energy_meV_per_magnetic_atom": 0}, {"order": "no moments", "energy_meV_per_magnetic_atom": 0.4}]}, "structure": {"cell": {"a": 3.665, "c": 18.241}, "sites": [["V", "1a", 0, 0, 0], ["Ni", "1c", 0.5, 0.5, 0], ["Ni", "2e", 0, 0.5, 0.5], ["Ni", "2h", 0.5, 0.5, 0.1938], ["Ni", "2h", 0.5, 0.5, 0.3984], ["Ni", "4i", 0, 0.5, 0.0897], ["Ni", "4i", 0, 0.5, 0.2961], ["Sb", "2g", 0, 0, 0.194], ["Sb", "2g", 0, 0, 0.3978]], "relaxed_in": "r²SCAN", "starting_structure": "a calculated one from the Alexandria database"}, "ground_state": {"method": "r²SCAN", "program": "dft", "energy_above_hull_meV_per_atom": 42}, "notes_on_the_results": {"notes": ["By their coarse meshes of k-points, the list's energies can be several meV off.", "The magnetic order is undecided, since the lowest states are too close to rank with confidence. One of them has no moments, and the values are for another. DFT often gives a metal weak moments that the real one lacks, so this one's may not be real.", "This is the lowest state found from 33 collinear starts. The list's distances and energies, per magnetic atom, are from rougher runs with fewer k-points, on the structure relaxed from parallel spins. With the full k-points, and relaxed only where that promised a gain, the best other state lies 0.7 meV per magnetic atom higher. The atoms that count as magnetic here are all of the V and 53% of the Ni."]}}